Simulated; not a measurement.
{"formula": "NaBa4B3N6", "space_group": "Im-3m", "property": "shifts of the vibrations at Γ with pressure", "method": {"name": "harmonic modes at Γ, from force constants by perturbation theory in r²SCAN, in cells with 2% less and more volume, with the shape and atoms relaxed", "program": "The DFT code, with our own scripts for the modes and their slopes", "known_error": "In our tests on 14 insulators without moments, half of 62 measured slopes, all under 10 cm⁻¹ per GPa, were met within 0.4, and nine in ten within 1.1."}, "notes": ["A Grüneisen parameter is −d ln ν/d ln V, and a slope is that times the frequency over the bulk modulus, both at zero pressure and 0 K.", "Under 50 cm⁻¹ neither a Grüneisen parameter nor a slope counts as a value, since a small error in the forces can change them much.", "In our tests, two codes' Grüneisen parameters differed by up to 0.15 for lines above 170 cm⁻¹, and mostly by up to 0.4 for those from 90 to 150, and none under 90 was compared. For a line near 90 cm⁻¹ that pressure softens fast, they were −5.9 and −4.4.", "Polar modes are taken at their transverse frequencies.", "The remaining notes are on the crystal's structure and ground state.", "The gap in r²SCAN is typically 20 to 30% too narrow, by our tests."], "structure": {"cell": {"a": 7.913}, "sites": [["Na", "2a", 0, 0, 0], ["Ba", "8c", 0.25, 0.25, 0.25], ["B", "6b", 0, 0.5, 0.5], ["N", "12e", 0.3297, 0, 0]], "relaxed_in": "r²SCAN", "starting_structure": "a measured one from the Crystallography Open Database"}, "values": {"highest_mode_slope_cm-1_per_GPa": 9.1, "highest_mode_gruneisen_parameter": 0.37, "least_gruneisen_parameter_of_modes_from_50_cm-1": -0.8, "modes": [{"frequency_cm-1": 47, "symmetry": "Eu", "allowed_in": "neither Raman nor infrared", "gruneisen_parameter": null, "slope_cm-1_per_GPa": null, "kinetic_energy_and_motion": "Ba 100%"}, {"frequency_cm-1": 71, "symmetry": "A2u", "allowed_in": "neither Raman nor infrared", "gruneisen_parameter": 3.0, "slope_cm-1_per_GPa": 3.1, "kinetic_energy_and_motion": "Ba 100%"}, {"frequency_cm-1": 95, "symmetry": "T2u", "allowed_in": "neither Raman nor infrared", "gruneisen_parameter": -0.8, "slope_cm-1_per_GPa": -1.1, "kinetic_energy_and_motion": "Ba 92%"}, {"frequency_cm-1": 96, "symmetry": "T1u", "allowed_in": "infrared", "gruneisen_parameter": 2.7, "slope_cm-1_per_GPa": 3.9, "kinetic_energy_and_motion": "Ba 79%, Na 20%"}, {"frequency_cm-1": 149, "symmetry": "T1u", "allowed_in": "infrared", "gruneisen_parameter": 2.1, "slope_cm-1_per_GPa": 4.6, "kinetic_energy_and_motion": "N 63%, B 23%; shifts BN₂ groups"}, {"frequency_cm-1": 177, "symmetry": "T1u", "allowed_in": "infrared", "gruneisen_parameter": 3.34, "slope_cm-1_per_GPa": 8.7, "kinetic_energy_and_motion": "N 36%, Na 31%, Ba 20%"}, {"frequency_cm-1": 190, "symmetry": "T2u", "allowed_in": "neither Raman nor infrared", "gruneisen_parameter": 2.69, "slope_cm-1_per_GPa": 7.5, "kinetic_energy_and_motion": "N 69%, B 23%; shifts BN₂ groups"}, {"frequency_cm-1": 204, "symmetry": "T1u", "allowed_in": "infrared", "gruneisen_parameter": 0.98, "slope_cm-1_per_GPa": 3.0, "kinetic_energy_and_motion": "Na 46%, N 35%"}, {"frequency_cm-1": 229, "symmetry": "T1g", "allowed_in": "neither Raman nor infrared", "gruneisen_parameter": 1.99, "slope_cm-1_per_GPa": 6.7, "kinetic_energy_and_motion": "N 100%; turns BN₂ groups"}, {"frequency_cm-1": 318, "symmetry": "T2g", "allowed_in": "Raman", "gruneisen_parameter": 1.35, "slope_cm-1_per_GPa": 6.3, "kinetic_energy_and_motion": "N 100%; turns BN₂ groups"}, {"frequency_cm-1": 600, "symmetry": "T1u", "allowed_in": "infrared", "gruneisen_parameter": 0.11, "slope_cm-1_per_GPa": 1.0, "kinetic_energy_and_motion": "B 75%, N 25%; bends BN₂ groups"}, {"frequency_cm-1": 604, "symmetry": "T2u", "allowed_in": "neither Raman nor infrared", "gruneisen_parameter": 0.11, "slope_cm-1_per_GPa": 1.0, "kinetic_energy_and_motion": "B 73%, N 26%; bends BN₂ groups"}, {"frequency_cm-1": 1033, "symmetry": "Eg", "allowed_in": "Raman", "gruneisen_parameter": 0.35, "slope_cm-1_per_GPa": 5.3, "kinetic_energy_and_motion": "N 100%; stretches B–N symmetrically"}, {"frequency_cm-1": 1039, "symmetry": "A1g", "allowed_in": "Raman", "gruneisen_parameter": 0.35, "slope_cm-1_per_GPa": 5.3, "kinetic_energy_and_motion": "N 100%; stretches B–N symmetrically"}, {"frequency_cm-1": 1655, "symmetry": "T1u", "allowed_in": "infrared", "gruneisen_parameter": 0.37, "slope_cm-1_per_GPa": 9.1, "kinetic_energy_and_motion": "B 73%, N 27%; stretches B–N antisymmetrically"}], "bulk_modulus_GPa": 68}, "ground_state": {"method": "r²SCAN", "program": "dft", "energy_above_hull_meV_per_atom": 0, "magnetic_order": "none"}, "notes_on_the_results": {"notes": ["A separate calculation of its harmonic spectrum, by frozen waves, found no imaginary mode at its own wavevectors."]}, "run_times": {"this_property": ["r²SCAN relaxation in a fixed cell, 3 runs (14 atoms, 6×6×6 k-mesh): from 5 s (1 step) to 9 s (3 steps) on 16 vCPUs (AMD EPYC), summing to 21 s.", "r²SCAN DFPT Γ-point phonons with their ground state, 3 runs (14 atoms, 4×4×4 k-mesh): 18 to 37 s each on 16 vCPUs (Intel Xeon), summing to 82 s.", "Together these used 27 vCPU-minutes."]}}